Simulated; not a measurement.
{"formula": "Y3TlC", "space_group": "Pm-3m", "property": "Bader charges", "method": {"name": "r²SCAN, with Bader's analysis of the density", "program": "our DFT code", "known_error": "In our tests on over 100 crystals, our DFT code's and VASP's mean charges of an element differed by 0.01 e in the median, and by about 0.3 e at most, in perchlorates, where our DFT code's match a calculation with all the electrons."}, "notes": ["A Bader charge is not an oxidation state: in a salt it's usually smaller, and in an alloy it also counts how the atoms share the space.", "Our own script averages the atoms' charges, and gives any maximum of the density on a bond between two like atoms of a non-metal or metalloid to those atoms.", "Electrons between the atoms, as in an electride, count as an atom's unless the density has a maximum there.", "The values leave out spin–orbit coupling."], "caution": "The crystal's structure or ground state is in some doubt; see the notes after the results.", "structure": {"cell": {"a": 4.91}, "sites": [["Y", "3c", 0, 0.5, 0.5], ["Tl", "1a", 0, 0, 0], ["C", "1b", 0.5, 0.5, 0.5]], "relaxed_in": "r²SCAN", "starting_structure": "a calculated one from the Materials Project"}, "values": {"mean_charges_e": {"Y": 1.62, "Tl": -2.46, "C": -2.41}, "mean_basin_volumes_Å3": {"Y": 17.2, "Tl": 47.1, "C": 19.8}}, "ground_state": {"method": "r²SCAN", "program": "our DFT code", "energy_above_hull_meV_per_atom": 0, "magnetic_order": "none"}, "notes_on_the_results": {"notes": ["The remaining notes are on the crystal's structure and ground state.", "The ground state's bands, in r²SCAN, touch or overlap only slightly, and that functional can close a real gap."]}, "run_times": {"this_property": ["Our DFT code, r²SCAN single point with Bader charges (5 atoms, 686 k-points): 5 s on 4 vCPUs (AMD EPYC)."]}}